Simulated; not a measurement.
{"formula": "Gd2NBr3", "space_group": "P-1", "property": "orbital make-up of the electronic states", "method": {"name": "r²SCAN+rVV10, with Löwdin's projections of the states", "program": "our DFT code", "known_error": "In our tests on 61 crystals, our DFT code and VASP agreed within 0.05 eV on a centre and 1 point on a share nine times in ten, but another choice of orbitals often changes a share by 10 to 60% of itself, and typically moves a centre by 0.1 eV, or by 0.3 for an early metal's d and 0.7 for a metal's p."}, "notes": ["Our DFT code projects the states on free atoms' orbitals, made orthogonal by Löwdin's method, and our own script averages over energy, so counts and shares are approximate.", "A shell's centre is the mean energy of the middle 80% of its filled states, over all its element's atoms, and its marks are the means around their 10% and 90% points. Its count includes its share of the bonds, so a formally empty shell has one too.", "What a shell has below the lowest energy that is counted, as in the 2s bands of N, O and F, is left out, so its count can be short.", "r²SCAN puts Gd's filled 4f states about 3 eV too high, and its empty ones too low.", "Energies are from the valence-band top, and states are counted down to −12 eV. A shell may have gaps between its marks, so its centre is a mean and needn't be a level. Weight in a distant band can pull a mark far out, and the centre too.", "The shares of the highest filled and the lowest empty state are means over any states that are degenerate with them. Those within 0.3 eV can differ, since a flatter band nearby can outweigh that state.", "The rest of the states lies in shells that aren't named, such as most elements' outer s, or in no orbital, as between the atoms. Most metals' empty p shells aren't projected on, so their neighbours' counts and shares take in part of that weight.", "The d shell of Gd is wide enough to take in part of the neighbours' states, so its weight in the filled states can be too high.", "These states are calculated without spin–orbit coupling, which would split Br 4p and Gd 4f.", "The remaining notes are on the crystal's structure and ground state.", "The gap of a halide in r²SCAN+rVV10 is typically 25 to 35% too narrow, by our tests.", "r²SCAN+rVV10 can choose the wrong magnetic order, or give one to a crystal that really has none."], "caution": "The crystal's structure or ground state is in some doubt; see the notes after the results.", "structure": {"cell": {"a": 8.231, "b": 8.338, "c": 10.264, "alpha": 107.25, "beta": 103.84, "gamma": 99.24}, "sites": [["Gd", "2i", 0.0725, 0.4182, 0.3566], ["Gd", "2i", 0.2002, 0.2571, 0.6742], ["Gd", "2i", 0.3443, 0.5789, 0.0596], ["Gd", "2i", 0.4073, 0.6601, 0.7291], ["N", "2i", 0.1529, 0.4773, 0.5934], ["N", "2i", 0.4023, 0.4721, 0.8521], ["Br", "2i", 0.035, 0.6394, 0.1731], ["Br", "2i", 0.0731, 0.0698, 0.3629], ["Br", "2i", 0.2237, 0.8167, 0.9113], ["Br", "2i", 0.2255, 0.2558, 0.1122], ["Br", "2i", 0.4291, 0.656, 0.4364], ["Br", "2i", 0.4546, 0.0547, 0.7418]], "relaxed_in": "r²SCAN+rVV10", "starting_structure": "a measured one from the Crystallography Open Database"}, "values": {"filled_shells": {"Gd 5d": {"electrons_per_atom": 1.6, "centre_eV": -2.24, "lower_mark_eV": -7.6, "upper_mark_eV": -0.7}, "Gd 4f": {"electrons_per_atom": 7.1, "centre_eV": -3.53, "lower_mark_eV": -3.7, "upper_mark_eV": -3.3}, "N 2p": {"electrons_per_atom": 4.0, "centre_eV": -1.07, "lower_mark_eV": -2.7, "upper_mark_eV": -0.3}, "Br 4p": {"electrons_per_atom": 5.4, "centre_eV": -2.38, "lower_mark_eV": -3.7, "upper_mark_eV": -1.0}}, "shares_within_0.3_eV_of_the_valence_band_top_percent": {"N 2p": 58, "Br 4p": 20, "Gd 5d": 13, "Gd 4f": 6, "the rest": 3}, "shares_within_0.3_eV_of_the_conduction_band_bottom_percent": {"Gd 4f": 87, "Gd 5d": 10, "Br 4p": 1, "the rest": 3}, "shares_of_the_highest_filled_state_percent": {"N 2p": 59, "Br 4p": 20, "Gd 5d": 12, "Gd 4f": 6, "the rest": 3}, "shares_of_the_lowest_empty_state_percent": {"Gd 4f": 55, "Gd 5d": 36, "Br 4p": 2, "N 2p": 1, "the rest": 6}}, "ground_state": {"method": "r²SCAN+rVV10", "program": "our DFT code", "energy_above_hull_meV_per_atom": 0, "magnetic_order": "ferrimagnetic", "kind_of_order_is_decided_in_this_method": false}, "notes_on_the_results": {"notes": ["The remaining notes are on the crystal's structure and ground state.", "The magnetic order is undecided, since the lowest states are too close to rank with confidence. Its opposed Gd moments are equal, as in an antiferromagnet, and it counts as ferrimagnetic only because no symmetry relates their sites."]}, "run_times": {"this_property": ["Our DFT code, r²SCAN+rVV10 single point with density of states (24 atoms, 48 k-points, 336-point k-mesh for the density of states, spin-polarised): 5.9 min on 16 vCPUs (AMD EPYC)."]}}